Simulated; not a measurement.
{"formula": "SrCa2LaCo", "space_group": "P4/mmm", "property": "optical response and colour of a metal", "method": {"name": "r²SCAN", "program": "dft", "known_error": "In our tests on 21 metals, its reflectance near 633 nm missed the measured one by 4 percentage points in the median, but by 19 to 28 in copper, TiN and AuAl₂, and in an earlier test by 38 in VN."}, "notes": ["The spectrum is that of independent particles, without local fields or spin–orbit coupling. The free electrons' damping isn't calculated, but taken as 0.1 eV. The transitions between bands are smeared by 0.1 eV, and their lifetimes, which would smooth peaks and dips, are left out.", "A reflectance is a flat surface's at normal incidence, and the colour is that of its mirror reflection in daylight. They and ε are means over polarisations. The film is free-standing and has that mean ε, and the sunlight is AM1.5G. The sphere is far smaller than the wavelength, and a value for a range is a mean over photon energy.", "These are the figures of the magnetic order that is given, and can change much with that order. The plasma energy and colour can be far off if the moments are false. r²SCAN misplaces the f levels of La, so the transitions from or to them are unreliable.", "The lowest plasmon is taken as the first energy at which ε₁ rises through zero with an ε₂ under 2, or under 5 if that zero is sharp. The strongest peak of energy loss can lie far higher. Over 8 eV ε₁ often grazes zero, so the plasmon can be many eV wide, and another zero could have counted. Its energy hasn't been tested against measurement.", "The remaining notes are on the crystal's structure and ground state.", "r²SCAN puts the magnetic metals Cr, Fe and Co too low in energy beside many of their compounds, so one that has been made can seem unstable, most of all where that element is among its competing phases.", "r²SCAN can give a metal moments that are too large, or that the real one lacks, and can choose the wrong order."], "caution": "The crystal's structure or ground state is in some doubt; see the notes after the results.", "structure": {"cell": {"a": 5.93, "c": 5.212}, "sites": [["Sr", "1a", 0, 0, 0], ["Ca", "2e", 0, 0.5, 0.5], ["La", "1c", 0.5, 0.5, 0], ["Co", "1d", 0.5, 0.5, 0.5]], "relaxed_in": "r²SCAN", "starting_structure": "a calculated one from the Alexandria database"}, "values": {"unscreened_plasma_energy_of_free_electrons_eV": 2.39, "least_unscreened_plasma_energy_over_polarisations_eV": 2.05, "polarisation_of_plasmon_and_onset": "along c", "lowest_plasmon_eV": 10.26, "interband_onset_eV": null, "reflectance_percent": {"450 nm": 49, "550 nm": 53, "633 nm": 53, "650 nm": 54}, "permittivity_at_633_nm": {"ε1": -4.0, "ε2": 14}, "interband_ε2": {"0.5 eV": 41, "0.75 eV": 29, "1 eV": 27, "1.25 eV": 19, "1.5 eV": 14, "2 eV": 13, "3 eV": 6.9, "5 eV": 2.3}, "plasmonic_quality_−ε1/ε2_at_633_nm": 0.28, "colour_CIELAB": {"L*": 78, "a*": -1, "b*": 3, "C*": 3}, "sunlight_absorbed_by_an_opaque_piece_percent": 46, "daylight_through_a_10_nm_film_percent": 35, "width_of_hyperbolic_range_eV": 0.0, "absorption_of_a_small_sphere_in_water_um2_per_um3": {"400 to 700 nm": 30, "700 to 1350 nm": 8.3}, "mean_interband_ε2_from_800_to_2500_nm": 25}, "ground_state": {"method": "r²SCAN", "program": "dft", "energy_above_hull_meV_per_atom": 119, "magnetic_order": "ferromagnetic", "kind_of_order_is_decided_in_this_method": false}, "notes_on_the_results": {"notes": ["The free electrons' plasma energy is 2.39 eV (2.0 across c and 3.0 along c). The plasmon is given for light polarised along c, where the crystal conducts best. That polarisation's ε₁ first rises through zero at 0.56 eV, but with an ε₂ of 32 that is too damped to count as a plasmon. The lowest zero that is sharp, or has little loss, is the plasmon at 10.26 eV. By axis, the lowest plasmons are: 4.70 eV across c and none under 8 eV (a zero at 0.56 eV is too damped) along c.", "Up to 8 eV, the mean ε₂ of the transitions between bands has a local peak of 2.9 at 6.7 eV. For light polarised along c, the ε₂ of the transitions between bands is already over 1 at 0.3 eV, the lowest energy that is looked at, so no onset is given. A clear window, in which it stays under 1 just above the plasmon, is looked for only where the plasmon lies under 5 eV.", "At 633 nm, by axis, ε is −2.8 + 10i across c and −6.5 + 22i along c. Depending on the polarisation, it reflects 49% across c and 61% along c, a contrast of 12 points.", "Between 0.5 and 5 eV, a small sphere of it in water absorbs with its most prominent peak at 4.48 eV, where its cross-section for each volume is 107 μm² per μm³ and ε is −3.0 + 2.6i for the polarisation that absorbs most. The sphere's plasmon needs ε₁ near −3.5 and a small ε₂.", "From 4.70 eV to 6.52 eV, ε₁ is negative for one polarisation and positive for another, and that is the widest of several such stretches. But to count as hyperbolic it has to be larger in size than ε₂ in both, and no such range is 0.05 eV wide. Within that stretch it comes nearest at 5.48 eV, where ε is 0.92 + 2.4i across c and −1.2 + 2.1i along c.", "The remaining notes are on the crystal's structure and ground state.", "The magnetic order is undecided, since the lowest states are too close to rank with confidence."]}, "run_times": {"this_property": ["r²SCAN single point with independent-particle optics (5 atoms, 588 k-points, 294-point k-mesh for the optics, 111 bands, k·p interpolation between the k-points, spin-polarised): 89 s on 4 vCPUs (AMD EPYC)."]}}